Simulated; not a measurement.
{"formula": "TaCrSi", "space_group": "P-62m", "property": "Bader charges", "method": {"name": "r²SCAN, with Bader's analysis of the density", "program": "our DFT code", "known_error": "In our tests on over 100 crystals, our DFT code's and VASP's mean charges of an element differed by 0.01 e in the median, and by about 0.3 e at most, in perchlorates, where our DFT code's match a calculation with all the electrons."}, "notes": ["Sites are numbered by element in the order of the structure's list, and are given only where an element's atoms differ by 0.05 e or more.", "A Bader charge is not an oxidation state: in a salt it's usually smaller, and in an alloy it also counts how the atoms share the space.", "Our own script averages the atoms' charges, and gives any maximum of the density on a bond between two like atoms of a non-metal or metalloid to those atoms.", "Electrons between the atoms, as in an electride, count as an atom's unless the density has a maximum there.", "The values leave out spin–orbit coupling.", "The remaining notes are on the crystal's structure and ground state.", "r²SCAN puts the magnetic metals Cr, Fe and Co too low in energy beside many of their compounds, so one that has been made can seem unstable, most of all where that element is among its competing phases."], "caution": "The crystal's structure or ground state is in some doubt; see the notes after the results.", "structure": {"cell": {"a": 6.607, "c": 3.27}, "sites": [["Ta", "3f", 0.4031, 0, 0], ["Cr", "3g", 0.7447, 0, 0.5], ["Si", "1a", 0, 0, 0], ["Si", "2d", "1/3", "2/3", 0.5]], "relaxed_in": "r²SCAN", "starting_structure": "a calculated one from the Open Quantum Materials Database"}, "values": {"mean_charges_e": {"Ta": 1.03, "Cr": 0.22, "Si": -1.25}, "charges_of_unlike_sites_e": {"Si1": -1.11, "Si2": -1.33}, "mean_basin_volumes_Å3": {"Ta": 14.0, "Cr": 11.5, "Si": 15.7}}, "ground_state": {"method": "r²SCAN", "program": "our DFT code", "energy_above_hull_meV_per_atom": 11, "magnetic_order": "none"}, "notes_on_the_results": {"notes": ["The remaining notes are on the crystal's structure and ground state.", "The crystal lies 11 meV per atom above another structure of this formula, one from our own calculations in space group Pnma."]}, "run_times": {"this_property": ["Our DFT code, r²SCAN single point with Bader charges (9 atoms, 960 k-points): 40 s on 4 vCPUs (AMD EPYC)."]}}